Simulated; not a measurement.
{"series": "on several surfaces: MeOH replaces a surface OH with OMe, releasing H₂O", "what_changes": "the surface", "about": "These values are gathered from the members' own records, and the series may have further members that aren't given here. A pair of members is compared in the methods that have both. The methods disagree on it if two put it in opposite orders, each by more than any stated margin, and it's otherwise too close to tell if one is within that margin. Signs are counted likewise. A percentage is null where the mean size is within the margin. Agreement between methods doesn't show that they're right.", "quantities": [{"quantity": "the barrier from the lowest earlier minimum on the surface to the saddle, in eV"}, {"quantity": "the largest rise on the whole way from the reactants to the products, any desorption included, in eV"}, {"quantity": "the saddle's energy from the gas, in eV"}, {"quantity": "the adsorption energy, in eV", "methods_and_checks": [{"for": ["amorphous InGaZnO₄ with 6.9 OH per nm²", "hydroxylated bixbyite Y₂O₃(111), with 3.1 bridging OH per nm²", "hydroxylated monoclinic HfO₂(-111), with 2.3 terminal OH and 2.3 bridging OH per nm²", "hydroxylated α-Al₂O₃(0001), with 15.3 bridging OH per nm²"], "about": "Plane-wave PAW DFT on slabs in VASP 6.6.1, with no zero-point terms. A learned potential proposed the structures, r²SCAN+rVV10 converged them, and any other method is a single point on those. This sort of step hasn't been checked against measurements. Where 17 of our saddles' energies from the gas were set against experiments, mostly for small molecules on silicon and metals, r²SCAN+rVV10 was off by 0.38 eV on average (70% of their mean size), and too low in 16. On the same structures the error was 0.30 eV (55%) in rev-vdW-DF2, 0.28 eV (51%) in RPBE. These checks, and any counts of repeated searches, are from calculations in our DFT code, another code. On our DFT code's structures for 81 cases, VASP's barriers and energies differed from that code's by a mean 0.016 eV in r²SCAN+rVV10 (1.4% of their mean size), by 0.009 eV or less in HSE06-D3(BJ) and RPBE (under 1%), and by 0.031 eV in rev-vdW-DF2 (3%). In the 38 quickest of 64 cases that were repeated whole, r²SCAN+rVV10's values differed by a median 0.013 eV (1%). But three of those searches ended with another path or site, and had values up to fourfold, or 1.5 eV, apart. RPBE has no dispersion term, so can put a state that dispersion binds, as it does a large adsorbed molecule, far too high. The methods' agreement is therefore also counted without it."}, {"for": ["α-cristobalite SiO₂(101) with 4.9 single silanols per nm²"], "about": "Plane-wave PAW DFT on slabs in VASP 6.6.1, with no zero-point terms. A learned potential proposed the structures, r²SCAN+rVV10 converged them, and any other method is a single point on those. This sort of step hasn't been checked against measurements. Where 17 of our saddles' energies from the gas were set against experiments, mostly for small molecules on silicon and metals, r²SCAN+rVV10 was off by 0.38 eV on average (70% of their mean size), and too low in 16. On the same structures the error was 0.30 eV (55%) in rev-vdW-DF2, 0.28 eV (51%) in RPBE. These checks, and any counts of repeated searches, are from calculations in our DFT code, another code. On our DFT code's structures for 81 cases, VASP's barriers and energies differed from that code's by a mean 0.016 eV in r²SCAN+rVV10 (1.4% of their mean size), by 0.009 eV or less in HSE06-D3(BJ) and RPBE (under 1%), and by 0.031 eV in rev-vdW-DF2 (3%). In the 38 quickest of 64 cases that were repeated whole, r²SCAN+rVV10's values differed by a median 0.013 eV (1%). But three of those searches ended with another path or site, and had values up to fourfold, or 1.5 eV, apart. RPBE has no dispersion term, so can put a state that dispersion binds, as it does a large adsorbed molecule, far too high. The methods' agreement is therefore also counted without it. A value “on a cluster” is a hybrid's on the slab, corrected to the named method on a cluster that is cut from it, and so isn't independent of that hybrid's."}], "members": [{"member": "amorphous InGaZnO₄ with 6.9 OH per nm²", "note": "Its own record lists a doubt. It lies at whichever site of one amorphous patch its own search chose, so a difference from another member can be that of their sites.", "r²SCAN+rVV10": -1.05, "HSE06-D3(BJ)": -0.9, "rev-vdW-DF2": -0.89, "RPBE": -0.19}, {"member": "hydroxylated bixbyite Y₂O₃(111), with 3.1 bridging OH per nm²", "note": "Its own record lists a doubt.", "r²SCAN+rVV10": -1.15, "HSE06-D3(BJ)": -1.19, "rev-vdW-DF2": -1.06, "RPBE": -0.54}, {"member": "hydroxylated monoclinic HfO₂(-111), with 2.3 terminal OH and 2.3 bridging OH per nm²", "note": "Its own record lists a doubt.", "r²SCAN+rVV10": -1.48, "HSE06-D3(BJ)": -1.4, "rev-vdW-DF2": -1.32, "RPBE": -0.56}, {"member": "hydroxylated α-Al₂O₃(0001), with 15.3 bridging OH per nm²", "note": "Its own record lists a doubt.", "r²SCAN+rVV10": -0.74, "HSE06-D3(BJ)": -0.71, "rev-vdW-DF2": -0.69, "RPBE": -0.22}, {"member": "α-cristobalite SiO₂(101) with 4.9 single silanols per nm²", "r²SCAN+rVV10": -0.83, "CCSD(T) on a cluster": -0.8, "HSE06-D3(BJ)": -0.8, "rev-vdW-DF2": -0.78, "RPBE": -0.41, "ωB97M-V on a cluster": -0.8}], "agreement": {"margin": 0.03, "all methods but RPBE and CCSD(T) on a cluster and ωB97M-V on a cluster": {"on_each_member's_sign": {"agree": 5, "disagree": 0}, "on_each_pair's_order": {"agree": 10, "disagree": 0}}, "all methods": {"on_each_member's_sign": {"agree": 5, "disagree": 0}, "on_each_pair's_order": {"agree": 7, "disagree": 1, "too_close_to_tell": 2}}, "HSE06-D3(BJ) against r²SCAN+rVV10": {"on_each_member's_sign": {"agree": 5, "disagree": 0}, "on_each_pair's_order": {"agree": 10, "disagree": 0}, "mean_difference": 0.05, "mean_absolute_difference_as_percent_of_the_mean_size": 6.3, "mean_absolute_difference_in_changes_between_members_as_percent_of_their_mean_size": 23.9}, "rev-vdW-DF2 against r²SCAN+rVV10": {"on_each_member's_sign": {"agree": 5, "disagree": 0}, "on_each_pair's_order": {"agree": 10, "disagree": 0}, "mean_difference": 0.102, "mean_absolute_difference_as_percent_of_the_mean_size": 9.7, "mean_absolute_difference_in_changes_between_members_as_percent_of_their_mean_size": 18.3}, "RPBE against r²SCAN+rVV10": {"on_each_member's_sign": {"agree": 5, "disagree": 0}, "on_each_pair's_order": {"agree": 7, "disagree": 1, "too_close_to_tell": 2}, "mean_difference": 0.666, "mean_absolute_difference_as_percent_of_the_mean_size": 63.4, "mean_absolute_difference_in_changes_between_members_as_percent_of_their_mean_size": 74.4}}}, {"quantity": "the reaction energy, in eV"}]}